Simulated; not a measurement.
{"formula": "Ca2AgSbS4", "space_group": "Fmm2", "property": "band gap under pressure", "method": {"name": "r²SCAN, from cells of slightly less and more volume with the shape and atoms relaxed, at 0 K", "program": "dft", "known_error": "In our tests of r²SCAN on nine mostly stiff crystals without moments, the gap's dE/d ln V was on average 1.0 eV from the measured one and its dE/dP 7 meV per GPa, though a soft crystal's error per GPa can be many times that."}, "notes": ["The slopes leave out spin–orbit coupling, which can change them.", "The remaining notes are on the crystal's structure and ground state.", "r²SCAN puts Cu's and Ag's filled d levels too high, so such a compound's gap is typically 0.6 to 1.1 eV too narrow, and can close."], "caution": "Some of these results are doubtful; see the notes after them.", "structure": {"cell": {"a": 7.994, "b": 11.362, "c": 8.059}, "sites": [["Ag", "4a", 0, 0, 0], ["Ca", "8b", 0.25, 0.25, 0.2162], ["Sb", "4a", 0, 0, 0.4883], ["S", "8c", 0, 0.2444, 0.4684], ["S", "8d", 0.2283, 0, 0.6943]], "relaxed_in": "r²SCAN", "starting_structure": "a calculated one from the Alexandria database"}, "values": {"gap_slope_with_pressure_meV_per_GPa": -87.6, "gap_slope_with_log_volume_eV": 4.51, "least_direct_gap_slope_with_log_volume_eV": 4.51, "hydrostatic_bulk_modulus_GPa": 51.4}, "ground_state": {"method": "r²SCAN", "program": "dft", "energy_above_hull_meV_per_atom": 13, "band_gap_eV": 1.16, "band_gap_with_spin_orbit_eV": 1.08, "magnetic_order": "none"}, "notes_on_the_results": {"notes": ["With 2% less and more volume (steps of 0.02 in ln V), and the shape and atoms relaxed, the pressure changes by +1.08 and −0.98 GPa, which is a bulk modulus of 51.4 GPa. Each 1% of volume changes a by 0.29%, b by 0.32% and c by 0.39%.", "The r²SCAN gap changes by −90 meV when squeezed and by +91 meV when stretched, so dE/d ln V is 4.51 eV and dE/dP is −87.6 meV per GPa.", "The gap stays direct, so the least direct gap has nearly the same slope.", "Its elastic constants didn't settle whether the structure is mechanically stable, and these results are for it with its symmetry kept."]}, "run_times": {"this_property": ["r²SCAN relaxation in a fixed cell, 6 runs (8 atoms, 200 k-points): from 12 s (4 steps) to 21 s (5 steps) on 16 vCPUs, summing to 1.7 min.", "r²SCAN single point with band energies, 3 runs (8 atoms, 4×4×4 k-mesh): from 14 s (bands at 35 k-points) to 17 s (bands at 51 k-points) on 4 vCPUs (AMD EPYC), summing to 47 s.", "Together these used 30 vCPU-minutes."]}}